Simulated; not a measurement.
{"formula": "Ho2CrS4", "space_group": "Pca2_1", "property": "relaxed structure and formation energy", "method": {"name": "r²SCAN", "program": "our DFT code", "known_error": "On compounds of trivalent lanthanides with 4f in the core in our tests, it missed measured volumes by 1.5% and five formation enthalpies by 0.1 eV per atom on average. Its competing phases and elements may have used any of our builds. Put on one zero, their energies agreed within 0.13 meV per atom in nine of ten, but about one magnetic run in fifty ended in another state."}, "notes": ["A learned potential took the relaxation's first steps, and DFT finished it. No distortion of lower symmetry was looked for, except any that an order of spins or orbitals brings, so the crystal may be unstable against one.", "The hull is built from a list of measured and predicted phases of these elements, in the same method. Most of those were relaxed by a learned potential and then loosely by DFT, which in a few left the potential's cell as it was.", "A label such as Ho1 counts that element's sites, in the structure's order.", "Our list of phases has no other structure of this formula, so none was compared.", "Ho is calculated as trivalent, with its 4f electrons held in the core, so their moment and levels are left out. Its PAW file is pslibrary's, regenerated with an added f projector that was set by agreement with VASP.", "Holding 4f in the core leaves false steps in formation energy from one lanthanide to the next. The energy above the hull mostly cancels these steps. A frozen 4f shell overstates the lanthanides' contraction. In our r²SCAN tests against measured cells, insulators' volumes were typically 2% too large with Pr or Nd and 1 to 2% too small with Dy to Tm, against 0.5% too large with Y, La or Lu.", "r²SCAN can choose the wrong magnetic order, or give one to a crystal that really has none.", "r²SCAN puts the magnetic metals Cr, Fe and Co too low in energy beside many of their compounds, so this crystal's energy above the hull may be too high."], "caution": "Some of these results are doubtful; see the notes after them.", "structure": {"cell": {"a": 12.547, "b": 7.486, "c": 12.506}, "sites": [["Ho", "4a", 0.1078, 0.1127, 0], ["Ho", "4a", 0.1283, 0.6142, 0.3607], ["Ho", "4a", 0.1352, 0.3641, 0.6925], ["Ho", "4a", 0.1345, 0.8642, 0.6958], ["Cr", "4a", 0.1104, 0.614, 0.9927], ["Cr", "4a", 0.1271, 0.116, 0.3638], ["S", "4a", 0.0084, 0.1158, 0.8079], ["S", "4a", 0.028, 0.6142, 0.5551], ["S", "4a", 0.0274, 0.6168, 0.8172], ["S", "4a", 0.0519, 0.1162, 0.5472], ["S", "4a", 0.2091, 0.1129, 0.188], ["S", "4a", 0.2112, 0.6149, 0.1631], ["S", "4a", 0.2251, 0.853, 0.9149], ["S", "4a", 0.2393, 0.3496, 0.908]], "relaxed_in": "r²SCAN", "before_relaxation": {"source": "a calculated one from the Materials Project", "space_group": "Pca2_1", "cell": {"a": 12.555, "b": 7.511, "c": 12.564}, "sites": [["Ho", "4a", 0.1102, 0.1123, 0], ["Ho", "4a", 0.1248, 0.6148, 0.3604], ["Ho", "4a", 0.1348, 0.3651, 0.6891], ["Ho", "4a", 0.1346, 0.8655, 0.6942], ["Cr", "4a", 0.1189, 0.6056, 0.9906], ["Cr", "4a", 0.1243, 0.1143, 0.3642], ["S", "4a", 0.0118, 0.1167, 0.8068], ["S", "4a", 0.0246, 0.614, 0.556], ["S", "4a", 0.0314, 0.6189, 0.8189], ["S", "4a", 0.0497, 0.1168, 0.5463], ["S", "4a", 0.2081, 0.1148, 0.1899], ["S", "4a", 0.2111, 0.6154, 0.1629], ["S", "4a", 0.2315, 0.8582, 0.9139], ["S", "4a", 0.2428, 0.3527, 0.9118]]}}, "values": {"formation_energy_eV_per_atom": -1.953, "energy_above_hull_meV_per_atom": 24, "band_gap_eV": 0.31, "gap_is_direct": true, "least_direct_gap_eV": 0.31, "density_g_per_cm3": 5.77, "volume_Å3_per_atom": 20.98, "magnetic_order_without_4f_moments": "antiferromagnetic", "kind_of_order_is_decided_in_this_method": true, "net_moment_without_4f_moments_μB_per_formula_unit": 0.0, "dimensions_of_bonding": 3, "is_polar": true, "nearest_neighbours_Å": {"Cr–S": 2.43, "Ho–S": 2.65}, "neighbours": {"Ho1 and Ho2": "6 S at 2.65 to 2.75 Å [HoS₆ octahedron, angles 81 to 99°]", "Ho3 and Ho4": "7 S at 2.71 to 3.00 Å", "Cr1 and Cr2": "6 S at 2.43 to 2.95 Å [CrS₆ octahedron, uneven bonds, angles 84 to 99°]", "S1 and S2": "1 Cr at 2.53 to 2.56 Å and 4 Ho at 2.71 to 2.90 Å", "S3 and S4": "2 Cr (1 at 2.43 to 2.48 and 1 at 2.85 to 2.95 Å) and 3 Ho at 2.67 to 2.84 Å", "S5 and S6": "1 Cr at 2.43 to 2.48 Å and 3 Ho at 2.67 to 2.72 Å", "S7 and S8": "2 Cr at 2.48 to 2.78 Å and 3 Ho at 2.65 to 3.00 Å"}, "shortest_distances_of_other_pairs_Å": {"Ho–Cr": 3.67, "Ho–Ho": 3.74, "Cr–Cr": 3.95}, "lowest_mixture_of_other_formulas": [{"formula": "Ho2S3", "space_group": "Ia-3", "share_of_atoms": 0.714, "formation_energy_eV_per_atom": -2.411, "structure_is_by_analogy": true}, {"formula": "Cr5S6", "space_group": "P-31c", "share_of_atoms": 0.262, "formation_energy_eV_per_atom": -0.976, "structure_is_from": "the Materials Project"}, {"formula": "Cr", "share_of_atoms": 0.024}], "energy_above_that_mixture_meV_per_atom": 24}, "notes_on_the_results": {"notes": ["Through their 6 S, Ho1 and Ho2 each share edges with 4 Ho and 4 Cr, and corners with 6 Ho (Ho–S–Ho 108 to 168°) and 1 Cr. Through their 7 S, Ho3 and Ho4 each share faces with 2 Ho, edges with 3 Ho and 3 Cr, and corners with 4 Ho and 4 Cr. Through its 6 S, each Cr shares edges with 7 Ho and 1 Cr, and corners with 5 Ho and 2 Cr (Cr–S–Cr 169°).", "The formation energy is relative to hcp Ho (taken without spin, though weak 5d moments would lower that metal by about 20 meV per atom in r²SCAN with 4f frozen), antiferromagnetic bcc Cr and orthorhombic S₈.", "The relaxed crystal is itself among the listed phases, one from the Materials Project, and the Materials Project or the COD lists a sample in its space group.", "The band gap is direct, at Γ.", "Without a U, the gap in r²SCAN of a compound with moments on an open d shell can be several times too narrow."]}, "run_times": {"relaxation_and_ground_state": ["The learned potential PET-OMat, first guess at the structure, which DFT may not use (56 atoms): 12 s on 4 vCPUs (AMD EPYC).", "Our DFT code, r²SCAN single point, 56 runs (spin-polarised): from 22 s (56 atoms, 12 k-points) to 3.7 min (56 atoms, 45 k-points, light settings) on 16 vCPUs, summing to 82 min.", "Our DFT code, r²SCAN relaxation (56 atoms, 45 k-points, spin-polarised, 6 steps): 1.9 min on 16 vCPUs (AMD EPYC).", "Our DFT code, r²SCAN single point with band energies, 2 runs (56 atoms, 45 k-points, spin-polarised): 82 s (bands at 5 k-points) and 4.0 min (bands at 68 k-points) on 16 vCPUs (AMD EPYC).", "Together these used 24 vCPU-hours."]}}